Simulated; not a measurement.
{"formula": "Bi3BO6", "space_group": "Pnma", "property": "orbital make-up of the electronic states", "method": {"name": "r²SCAN, with Löwdin's projections of the states", "program": "our DFT code", "known_error": "In our tests on 61 crystals, our DFT code and VASP agreed within 0.05 eV on a centre and 1 point on a share nine times in ten, but another choice of orbitals often changes a share by 10 to 60% of itself, and typically moves a centre by 0.1 eV, or by 0.3 for an early metal's d and 0.7 for a metal's p."}, "notes": ["Our DFT code projects the states on free atoms' orbitals, made orthogonal by Löwdin's method, and our own script averages over energy, so counts and shares are approximate.", "A shell's centre is the mean energy of the middle 80% of its filled states, over all its element's atoms, and its marks are the means around their 10% and 90% points. Its count includes its share of the bonds, so a formally empty shell has one too.", "What a shell has below the lowest energy that is counted, as in the 2s bands of N, O and F, is left out, so its count can be short.", "Energies are from the valence-band top, and states are counted down to −12 eV, or −17 for Bi 6s. A shell may have gaps between its marks, so its centre is a mean and needn't be a level. Weight in a distant band can pull a mark far out, and the centre too.", "The shares of the highest filled and the lowest empty state are means over any states that are degenerate with them. Those within 0.3 eV can differ, since a flatter band nearby can outweigh that state.", "The rest of the states lies in shells that aren't named, such as most elements' outer s, or in no orbital, as between the atoms.", "These states are calculated without spin–orbit coupling, which would split Bi 6p.", "The remaining notes are on the crystal's structure and ground state.", "With spin–orbit coupling a gap in r²SCAN is usually too narrow, so it needn't be nearer the real one than the gap without."], "caution": "The crystal's structure or ground state is in some doubt; see the notes after the results.", "structure": {"cell": {"a": 13.12, "b": 9.633, "c": 4.695}, "sites": [["Bi", "4c", 0.0663, 0.25, -0.0211], ["Bi", "8d", 0.1359, 0.5555, 0.5333], ["B", "4c", 0.3033, 0.25, 0.5775], ["O", "4c", 0.3026, 0.25, 0.2725], ["O", "4c", 0.4112, 0.25, 0.7189], ["O", "8d", 0.0363, 0.0951, 0.2718], ["O", "8d", 0.2578, 0.1198, 0.6907]], "relaxed_in": "r²SCAN", "starting_structure": "a calculated one from the Alexandria database"}, "values": {"filled_shells": {"Bi 6s": {"electrons_per_atom": 1.8, "centre_eV": -8.69, "lower_mark_eV": -10.7, "upper_mark_eV": -1.2}, "Bi 6p": {"electrons_per_atom": 1.4, "centre_eV": -4.1, "lower_mark_eV": -6.3, "upper_mark_eV": -1.8}, "B 2p": {"electrons_per_atom": 1.0, "centre_eV": -5.55, "lower_mark_eV": -6.9, "upper_mark_eV": -3.4}, "O 2p": {"electrons_per_atom": 5.0, "centre_eV": -3.26, "lower_mark_eV": -6.9, "upper_mark_eV": -1.2}}, "shares_within_0.3_eV_of_the_valence_band_top_percent": {"O 2p": 75, "Bi 6s": 18, "Bi 6p": 4, "the rest": 2}, "shares_within_0.3_eV_of_the_conduction_band_bottom_percent": {"Bi 6p": 70, "O 2p": 13, "Bi 6s": 2, "B 2p": 1, "the rest": 14}, "shares_of_the_highest_filled_state_percent": {"O 2p": 76, "Bi 6s": 18, "Bi 6p": 4, "the rest": 2}, "shares_of_the_lowest_empty_state_percent": {"Bi 6p": 72, "O 2p": 11, "Bi 6s": 2, "B 2p": 1, "the rest": 15}}, "ground_state": {"method": "r²SCAN", "program": "our DFT code", "energy_above_hull_meV_per_atom": 85, "magnetic_order": "none"}, "notes_on_the_results": {"notes": ["The remaining notes are on the crystal's structure and ground state.", "The ground state's band edges weren't searched for again with spin–orbit coupling, so its gap with that may be too wide.", "Without spin–orbit coupling, a wide gap in r²SCAN of an oxide of Bi is typically within about 10% of the measured edge of absorption."]}, "run_times": {"this_property": ["Our DFT code, r²SCAN single point with density of states (40 atoms, 54 k-points, 360-point k-mesh for the density of states): 2.4 min on 16 vCPUs (Intel Xeon)."]}}